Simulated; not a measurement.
{"formula": "SnGe7Te8", "space_group": "R3m", "property": "quasiparticle band gap", "method": {"name": "G₀W₀ from r²SCAN, without phonons or spin–orbit coupling, but for the values that name the coupling", "program": "dft", "known_error": "In our tests on 16 semiconductors with heavy atoms, none an oxide, G₀W₀ from r²SCAN missed the measured band gap by 0.2 eV on average without spin–orbit coupling, and by 0.13 with it."}, "notes": ["Whether the gap is direct is left open, since the calculated cell is nearly 8 copies of a smaller one, whose bands it folds together.", "For the gap with spin–orbit coupling, each band edge is moved as the coupling moves it in r²SCAN.", "The DFT code gives the quasiparticle levels, and our own scripts extrapolate them in plane waves and k-points and interpolate them onto a denser mesh of k-points.", "The remaining notes are on the crystal's structure and ground state.", "The ground state's two gaps alone don't show whether spin–orbit coupling has inverted the bands."], "structure": {"cell": {"a": 8.415, "c": 21.837}, "sites": [["Sn", "3a", 0, 0, 0], ["Ge", "3a", 0, 0, 0.4979], ["Ge", "9b", 0.1672, 0.8328, 0.3267], ["Ge", "9b", 0.1662, 0.8338, 0.8279], ["Te", "3a", 0, 0, 0.2611], ["Te", "3a", 0, 0, 0.7614], ["Te", "9b", 0.1619, 0.8381, 0.5923], ["Te", "9b", 0.1685, 0.8315, 0.0964]], "relaxed_in": "r²SCAN+rVV10", "starting_structure": "an ordered model of a disordered alloy, made by putting other elements into a structure from the Materials Project or the Crystallography Open Database and relaxing it with the learned potential PET-OMat"}, "values": {"band_gap_eV": 0.58, "gap_type": null, "least_direct_gap_eV": null, "numerical_error_eV": 0.06, "quasiparticle_weight_at_valence_top": 0.77, "quasiparticle_weight_at_conduction_bottom": 0.76, "gap_between_the_same_states_in_r²SCAN_eV": 0.38, "gap_between_the_same_states_with_bare_exchange_eV": 3.4, "band_gap_with_spin_orbit_eV": 0.57}, "ground_state": {"method": "r²SCAN+rVV10", "program": "dft", "energy_above_hull_meV_per_atom": 30, "band_gap_eV": 0.37, "band_gap_with_spin_orbit_eV": 0.35, "magnetic_order": "none"}, "notes_on_the_results": {"notes": ["G₀W₀ starts from r²SCAN without rVV10, whose gap on this structure is 0.38 eV.", "On 27 k-points, with the screening and the empty bands cut off at 100 eV, G₀W₀'s gap is an unconverged 0.50 eV. Extrapolating the mesh, from 16 and 27 points, changes that by +0.01 eV. Extrapolating the basis, by runs with harder PAW files and cutoffs of up to 260 eV on a coarser mesh, and by a remainder that is fitted to higher cutoffs in small cells, changes it by +0.08 eV. The numerical error is about ±0.06 eV, mostly from the basis.", "With the coupling, r²SCAN's least direct gap is 0.36 eV. Its bands are taken not to be inverted, since the states on the gap's two sides don't exchange their weights on the elements."]}, "run_times": {"this_property": ["G₀W₀@r²SCAN quasiparticle energies with their ground state, 3 runs (16 atoms): from 29 s (16 k-points, 1,134 bands, 100 eV screening cutoff) to 1.9 min (3×3×3 k-mesh, 1,134 bands, 100 eV screening cutoff) on 16 vCPUs, summing to 3.2 min.", "G₀W₀@r²SCAN quasiparticle energies with their ground state, 3 runs (16 atoms, 1 k-point): from 19 s (1,134 bands, 100 eV screening cutoff) to 92 s (2,272 bands, 165 eV screening cutoff) on 4 vCPUs (Intel Xeon), summing to 2.6 min.", "r²SCAN+rVV10 single point with band energies, 2 runs (16 atoms, 4×4×4 k-mesh): 13 s (bands at 2 k-points) and 26 s (bands at 5 k-points) on 4 vCPUs (Intel Xeon 6975P-C).", "r²SCAN single point, 2 runs (16 atoms): 9 s (3×3×3 k-mesh) and 27 s (108 k-points) on 4 vCPUs (Intel Xeon 6975P-C).", "r²SCAN single point with band energies, 5 runs (16 atoms): from 13 s (4×4×4 k-mesh, bands at 3 k-points) to 1.9 min (4×4×4 k-mesh, bands at 50 k-points) on 4 vCPUs, summing to 3.6 min.", "r²SCAN+SOC single point with band energies, 2 runs (16 atoms, 50 k-points): 28 s (bands at 6 k-points) and 30 s (with a search for the band edges over many further k-points) on 16 vCPUs (AMD EPYC).", "Together these used 96 vCPU-minutes."]}}